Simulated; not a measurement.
{"formula": "Ni3As2Se2", "space_group": "C2/m", "property": "relaxed structure and formation energy", "method": {"name": "r²SCAN", "program": "dft", "known_error": "On compounds other than oxides and halides in our tests, it missed measured formation enthalpies by 0.06 eV per atom and volumes by 1.6% on average. Its competing phases and elements may have used any of our builds. Put on one zero, their energies agreed within 0.13 meV per atom in nine of ten, but about one magnetic run in fifty ended in another state."}, "notes": ["A learned potential took the relaxation's first steps, and DFT finished it. No distortion of lower symmetry was looked for, except any that an order of spins or orbitals brings, so the crystal may be unstable against one.", "The hull is built from a list of measured and predicted phases of these elements, in the same method. Most of those were relaxed by a learned potential and then loosely by DFT, which in a few left the potential's cell as it was.", "In our tests the cohesive energies of 22 transition metals missed by 0.4 eV per atom on average, and a compound carries its elements' errors in proportion.", "The states at the Fermi level are averaged over about 0.1 eV.", "A label such as Ni1 counts that element's sites, in the structure's order."], "values": {"formation_energy_eV_per_atom": -0.282, "energy_above_hull_meV_per_atom": 47, "cohesive_energy_eV_per_atom": 3.82, "band_gap_eV": 0.0, "states_at_fermi_level_per_eV_per_atom": 0.56, "unenhanced_sommerfeld_coefficient_mJ_per_K2_per_mol_of_atoms": 1.32, "density_g_per_cm3": 7.24, "volume_Å3_per_atom": 15.85, "magnetic_order": "none", "dimensions_of_bonding": 3, "is_polar": false, "nearest_neighbours_Å": {"Ni–Se": 2.37, "Ni–As": 2.39}, "neighbours": {"Ni1": "2 Se at 2.42 Å, 4 As at 2.47 Å and 2 Ni at 2.61 Å [NiSe₂As₄ octahedron, angles 86 to 94°]", "Ni2": "3 Se (2 at 2.37 and 1 at 2.44 Å), 3 As (1 at 2.39 and 2 at 2.43 Å) and 1 Ni at 2.61 Å [NiSe₃As₃ octahedron, angles 77 to 100°]", "As": "5 Ni (1 at 2.39, 2 at 2.43 and 2 at 2.47 Å)", "Se": "4 Ni (2 at 2.37, 1 at 2.42 and 1 at 2.44 Å)"}, "lowest_mixture_of_other_formulas": [{"formula": "Ni3Se4", "space_group": "Fd-3m", "share_of_atoms": 0.5, "formation_energy_eV_per_atom": -0.368, "structure_is_from": "the Materials Project"}, {"formula": "NiAs2", "space_group": "Pnnm", "share_of_atoms": 0.306, "formation_energy_eV_per_atom": -0.28, "structure_is_from": "the Materials Project"}, {"formula": "Ni11As8", "space_group": "P4_12_12", "share_of_atoms": 0.194, "formation_energy_eV_per_atom": -0.309, "structure_is_from": "the Materials Project"}], "energy_above_that_mixture_meV_per_atom": 47}, "structure": {"cell": {"a": 11.514, "b": 3.615, "c": 6.191, "beta": 120.53}, "sites": [["Ni", "2a", 0, 0, 0], ["Ni", "4i", 0.263, 0, 0.2785], ["As", "4i", 0.358, 0, 0.0138], ["Se", "4i", 0.1156, 0, 0.4538]], "relaxed_in": "r²SCAN", "before_relaxation": {"source": "a calculated one from the Alexandria database", "space_group": "C2/m", "cell": {"a": 11.546, "b": 3.669, "c": 6.231, "beta": 120.79}, "sites": [["Ni", "2a", 0, 0, 0], ["Ni", "4i", 0.2624, 0, 0.2792], ["As", "4i", 0.3591, 0, 0.0158], ["Se", "4i", 0.1147, 0, 0.456]]}}, "notes_on_the_results": {"notes": ["Through its 4 As and 2 Se, Ni1 shares faces with 2 Ni, edges with 2 Ni, and corners with 12 Ni (Ni–Se/As–Ni 124 to 131°). Through its 3 As and 3 Se, Ni2 shares a face with 1 Ni, edges with 6 Ni, and corners with 6 Ni (Ni–Se/As–Ni 124 to 131°).", "The formation energy is relative to ferromagnetic fcc Ni, black As (not its usual form) and trigonal Se.", "Another structure of this formula, one built by analogy with a form of Ni₃Bi₂Se₂, in space group C2/m too but with its atoms arranged differently, lies 80 meV per atom above the crystal.", "No lower state came from starting with parallel or opposed spins."]}, "run_times": {"relaxation_and_ground_state": ["The learned potential PET-OMat, first guess at the structure, which DFT may not use (7 atoms): 10 s on 4 vCPUs (AMD EPYC).", "r²SCAN single point, 9 runs (7 atoms): from 11 s (288 k-points, light settings) to 32 s (288 k-points, spin-polarised, light settings) on 4 vCPUs (AMD EPYC), summing to 2.7 min.", "r²SCAN single point, 4 runs: from 10 s to 15 s (both of those: 14 atoms, 180 k-points, spin-polarised, light settings) on 16 vCPUs (AMD EPYC), summing to 51 s.", "r²SCAN relaxation, 2 runs (7 atoms): 10 s (320 k-points, 6 steps) and 14 s (864 k-points, 4 steps) on 16 vCPUs (AMD EPYC).", "r²SCAN single point with band energies (7 atoms, 480 k-points, bands at 541 k-points): 17 s on 16 vCPUs (AMD EPYC).", "Together these used 36 vCPU-minutes."]}}